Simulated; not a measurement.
{"formula": "RbKZn2BiAs", "space_group": "P3m1", "property": "optical response and colour of a metal", "method": {"name": "r²SCAN+rVV10", "program": "dft", "known_error": "In our tests on 21 metals, its reflectance near 633 nm missed the measured one by 4 percentage points in the median, but by 19 to 28 in copper, TiN and AuAl₂, and in an earlier test by 38 in VN."}, "notes": ["The spectrum is that of independent particles, without local fields or spin–orbit coupling. The free electrons' damping isn't calculated, but taken as 0.1 eV. The transitions between bands are smeared by 0.1 eV, and their lifetimes, which would smooth peaks and dips, are left out.", "A reflectance is a flat surface's at normal incidence, and the colour is that of its mirror reflection in daylight. They and ε are means over polarisations. The film is free-standing and has that mean ε, and the sunlight is AM1.5G. The sphere is far smaller than the wavelength, and a value for a range is a mean over photon energy."], "caution": "Some of these results are doubtful; see the notes after them.", "values": {"unscreened_plasma_energy_of_free_electrons_eV": null, "polarisation_of_plasmon_and_onset": "none, as they are those of the mean ε", "lowest_plasmon_eV": null, "interband_onset_eV": null, "reflectance_percent": {"450 nm": 36, "550 nm": 35, "633 nm": 31, "650 nm": 30}, "permittivity_at_633_nm": {"ε1": 12, "ε2": 3.6}, "interband_ε2": {"0.5 eV": 4.4, "0.75 eV": 2.9, "1 eV": 3.2, "1.25 eV": 4.0, "1.5 eV": 3.6, "2 eV": 4.1, "3 eV": 11, "5 eV": 4.4}, "colour_CIELAB": {"L*": 66, "a*": -1, "b*": -1, "C*": 2}, "sunlight_absorbed_by_an_opaque_piece_percent": 69, "daylight_through_a_10_nm_film_percent": 42, "width_of_hyperbolic_range_eV": 0.0, "absorption_of_a_small_sphere_in_water_um2_per_um3": {"400 to 700 nm": 7.3, "700 to 1350 nm": 2.2}, "mean_interband_ε2_from_800_to_2500_nm": 3.5}, "structure": {"cell": {"a": 4.455, "c": 10.608}, "sites": [["Rb", "1a", 0, 0, 0], ["K", "1a", 0, 0, 0.4764], ["Zn", "1b", "1/3", "2/3", 0.2484], ["Zn", "1c", "2/3", "1/3", 0.7201], ["Bi", "1b", "1/3", "2/3", 0.7334], ["As", "1c", "2/3", "1/3", 0.2468]], "relaxed_in": "r²SCAN+rVV10", "starting_structure": "a calculated one from the Open Quantum Materials Database"}, "ground_state": {"method": "r²SCAN+rVV10", "program": "dft", "energy_above_hull_meV_per_atom": 58, "magnetic_order": "none"}, "notes_on_the_results": {"notes": ["In this method it is a semimetal, whose few free carriers depend on how the Fermi level is smeared. Their plasma energy comes out about 1.0 eV (1.3 across c and 0.1 along c), which is too rough to count as a value, and the plasmon gets none either.", "Up to 8 eV, the mean ε₂ of the transitions between bands has local peaks of 17 at 3.4 eV and 5.2 at 6.2 eV. It is already over 1 at 0.3 eV, the lowest energy that is looked at, so no onset is given.", "At 633 nm, by axis, ε is 15 + 5.2i across c and 7.4 + 0.20i along c. Depending on the polarisation, it reflects 36% across c and 21% along c, a contrast of 15 points.", "The absorption of a small sphere of it in water has no strong, clear peak between 0.5 and 5 eV, but rises to 84 μm² per μm³ by 5 eV. The sphere's plasmon needs ε₁ near −3.5 and a small ε₂.", "From 3.39 eV to 6.35 eV, ε₁ is negative for one polarisation and positive for another, and that is the widest of several such stretches. But to count as hyperbolic it has to be larger in size than ε₂ in both, and no such range is 0.05 eV wide. Within that stretch it comes nearest at 4.12 eV, where ε is −5.1 + 7.2i across c and 4.0 + 4.2i along c.", "The remaining notes are on the crystal's structure and ground state.", "The ground state's bands, in r²SCAN+rVV10, touch or overlap only slightly, and that functional can close a real gap."]}, "run_times": {"this_property": ["r²SCAN+rVV10 single point with independent-particle optics (6 atoms, 400 k-points, 87 bands, k·p interpolation between the k-points): 85 s on 4 vCPUs (Intel Xeon)."]}}